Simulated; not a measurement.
{"formula": "Te2Se", "space_group": "R3m", "property": "surface energy and band edges", "of": {"face": "(1 1 -2 0)", "termination": "half a plane of Te2Se, with Te2Se at 2.03 Å beneath it as cut"}, "method": {"name": "r²SCAN+rVV10 on a slab, with HSE06 for the band edges that are marked so", "program": "dft", "known_error": "In our tests on ten faces, ionisation energies were on average 0.4 eV off in HSE06 and 0.8 in r²SCAN, and up to 1.1 and 1.7 too low (MgO), and seven faces' affinities 0.3 and 0.4 eV off on average, and up to 0.9 and 1.2; the surface energy is untested."}, "notes": ["Layers, chains or molecules can stay where the learned potential left them, with forces under the limit, so the outer atoms' moves are unsure.", "The cut leaves half of one plane on each side, and a face that ends in a whole plane can have very different values.", "The cut breaks 4.4 Te–Se (2.84 Å) and 4.4 Te–Te (3.00 Å) bonds per nm², for the two new faces together.", "The slab is bare and stoichiometric. A learned potential (PET-OMat) chose its cut and starting positions, from which r²SCAN+rVV10 relaxed it, with its middle held. A reconstruction may have been missed.", "The remaining notes are on the crystal's structure and ground state.", "Without spin–orbit coupling, a narrow gap in r²SCAN+rVV10 of a compound of Sb, Te, Hg or Tl can be too wide as well as too narrow.", "With spin–orbit coupling a gap in r²SCAN+rVV10 is usually too narrow, so it needn't be nearer the real one than the gap without."], "values": {"surface_energy_J_per_m2": 0.44, "ionisation_energy_eV": 5.32, "electron_affinity_eV": 4.72, "ionisation_energy_hse06_eV": 5.47, "electron_affinity_hse06_eV": 4.71, "gap_at_face_eV": 0.6, "tensile_surface_stress_averaged_over_directions_N_per_m": 0.1, "outer_atoms_move_out_from_slab_middle_A": {"Te": {"least": -0.3, "greatest": 0.29}, "Se": -0.13}}, "structure": {"cell": {"a": 4.064, "c": 19.471}, "sites": [["Te", "3a", 0, 0, 0], ["Te", "3a", 0, 0, 0.237], ["Se", "3a", 0, 0, 0.4878]], "relaxed_in": "r²SCAN+rVV10", "starting_structure": "a calculated one from the Open Quantum Materials Database", "slab": {"atoms": 66, "thickness_A": 22.4, "surface_cell": {"a": 6.9, "b": 13.41, "gamma": 80.9}}}, "ground_state": {"method": "r²SCAN+rVV10", "program": "dft", "energy_above_hull_meV_per_atom": 61, "magnetic_order": "none"}, "notes_on_the_results": {"notes": ["The values leave out spin–orbit coupling, which takes the crystal's gap from 0.60 to 0.32 eV, and can move both band edges.", "Another cut of this face gives 0.42 J/m².", "The remaining notes are on the crystal's structure and ground state.", "The crystal lies 61 meV per atom above another structure of this formula, one from our own calculations in space group C2, whose strongest bonds, judged by their lengths, form chains."]}, "run_times": {"this_property": ["The learned potential PET-OMat, first guess at the structure, which DFT may not use (3 atoms): 9 s on 4 vCPUs (AMD EPYC).", "The learned potential PET-OMat, screening and relaxations of candidate slabs, 2 runs (at most 128 atoms): 48 s (1 face) and 1.7 min (12 faces) on 16 vCPUs (AMD EPYC).", "r²SCAN+rVV10 single point, 4 runs: from 12 s (3 atoms, 294 k-points) to 35 s (24 atoms, 9 k-points, cell with vacuum) on 4 vCPUs (AMD EPYC), summing to 78 s.", "r²SCAN+rVV10 single point, 6 runs: from 12 s (6 atoms, 255 k-points) to 97 s (66 atoms, 15 k-points, cell with vacuum) on 16 vCPUs (AMD EPYC), summing to 4.0 min.", "r²SCAN+rVV10 relaxation in a fixed cell, 4 runs (cell with vacuum): from 75 s (24 atoms, 16 k-points, 12 steps) to 3.4 min (48 atoms, 8 k-points, 14 steps) on 16 vCPUs (AMD EPYC), summing to 8.8 min.", "r²SCAN+rVV10 single point with band energies, 2 runs (cell with vacuum): 67 s (33 atoms, 20 k-points, bands at 20 k-points) and 3.9 min (66 atoms, 15 k-points, bands at 17 k-points) on 16 vCPUs (AMD EPYC).", "r²SCAN+rVV10 single point with band energies (3 atoms, 196 k-points, bands at 1 k-point): 8 s on 4 vCPUs (AMD EPYC).", "HSE06 single point with band energies (3 atoms, 196 k-points, bands at 5 k-points): 18 s on 16 vCPUs (AMD EPYC).", "HSE06 single point, 2 runs (cell with vacuum): 73 s (24 atoms, 9 k-points) and 6.2 min (48 atoms, 6 k-points) on 16 vCPUs.", "Together these used 7.6 vCPU-hours.", "These runs were for 3 cuts of its faces together."]}}